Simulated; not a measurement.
{"formula": "Zr3RhPdAuZn3", "space_group": "P-6", "property": "relaxed structure and formation energy", "method": {"name": "r²SCAN", "program": "dft", "known_error": "On alloys and other crystals with few anions or none in our tests, it missed measured formation enthalpies by 0.05 eV per atom and volumes by 1.5% on average. Its competing phases and elements may have used any of our builds. Put on one zero, their energies agreed within 0.13 meV per atom in nine of ten, but about one magnetic run in fifty ended in another state."}, "notes": ["A learned potential took the relaxation's first steps, and DFT finished it. No distortion of lower symmetry was looked for, except any that an order of spins or orbitals brings, so the crystal may be unstable against one.", "The values with spin–orbit coupling rest on a further run, with no atom moved. All the others leave it out.", "The hull is built from a list of measured and predicted phases of these elements, in the same method. Most of those were relaxed by a learned potential and then loosely by DFT, which in a few left the potential's cell as it was.", "In our tests the cohesive energies of 22 transition metals missed by 0.4 eV per atom on average, and a compound carries its elements' errors in proportion.", "The states at the Fermi level are averaged over about 0.1 eV.", "Our list of phases has no other structure of this formula, so none was compared."], "structure": {"cell": {"a": 7.277, "c": 3.411}, "sites": [["Zr", "3j", 0.063, 0.3218, 0], ["Rh", "1b", 0, 0, 0.5], ["Pd", "1d", "1/3", "2/3", 0.5], ["Au", "1e", "2/3", "1/3", 0], ["Zn", "3k", 0.3932, 0.3363, 0.5]], "relaxed_in": "r²SCAN", "before_relaxation": {"source": "a calculated one from the Open Quantum Materials Database", "space_group": "P-6", "cell": {"a": 7.321, "c": 3.448}, "sites": [["Zr", "3j", 0.0634, 0.3216, 0], ["Rh", "1b", 0, 0, 0.5], ["Pd", "1d", "1/3", "2/3", 0.5], ["Au", "1e", "2/3", "1/3", 0], ["Zn", "3k", 0.393, 0.3363, 0.5]]}}, "values": {"formation_energy_eV_per_atom": -0.627, "energy_above_hull_meV_per_atom": 8, "cohesive_energy_eV_per_atom": 4.45, "band_gap_eV": 0.0, "states_at_fermi_level_per_eV_per_atom": 0.51, "unenhanced_sommerfeld_coefficient_mJ_per_K2_per_mol_of_atoms": 1.21, "density_g_per_cm3": 9.3, "volume_Å3_per_atom": 17.38, "magnetic_order": "none", "formation_energy_with_spin_orbit_eV_per_atom": -0.636, "band_gap_with_spin_orbit_eV": 0.0, "states_at_fermi_level_with_spin_orbit_per_eV_per_atom": 0.52, "dimensions_of_bonding": 3, "is_polar": false, "nearest_neighbours_Å": {"Au–Zn": 2.63, "Pd–Zn": 2.65, "Rh–Zn": 2.68, "Zr–Rh": 2.74}, "neighbours": {"Zr": "2 Rh at 2.74 Å, 2 Pd at 2.85 Å, 6 Zn (2 at 2.90, 2 at 3.08 and 2 at 3.13 Å), 1 Au at 2.93 Å and 2 Zr at 3.41 Å", "Rh": "3 Zn at 2.68 Å and 6 Zr at 2.74 Å", "Pd": "3 Zn at 2.65 Å and 6 Zr at 2.85 Å", "Au": "6 Zn at 2.63 Å and 3 Zr at 2.93 Å", "Zn": "2 Au at 2.63 Å, 1 Pd at 2.65 Å, 1 Rh at 2.68 Å and 6 Zr (2 at 2.90, 2 at 3.08 and 2 at 3.13 Å)"}, "shortest_distances_of_other_pairs_Å": {"Rh–Rh": 3.41, "Pd–Pd": 3.41, "Au–Au": 3.41, "Zn–Zn": 3.41}, "lowest_mixture_of_other_formulas": [{"formula": "ZrZn2", "space_group": "Fd-3m", "share_of_atoms": 0.333, "formation_energy_eV_per_atom": -0.374, "structure_is_from": "the Materials Project"}, {"formula": "ZrPdAu", "space_group": "I4mm", "share_of_atoms": 0.333, "formation_energy_eV_per_atom": -0.796, "structure_is_from": "OQMD"}, {"formula": "ZrRhZn", "space_group": "Cmcm", "share_of_atoms": 0.333, "formation_energy_eV_per_atom": -0.735, "structure_is_from": "Alexandria"}], "energy_above_that_mixture_meV_per_atom": 8}, "notes_on_the_results": {"notes": ["The formation energy is relative to ω-Zr (lower in r²SCAN than its usual form), fcc Rh, fcc Pd (ferromagnetic in r²SCAN, unlike the real metal; the moments lower that metal by about 10 meV per Pd atom), fcc Au and hcp Zn.", "No lower state came from starting with parallel or opposed spins."]}, "run_times": {"relaxation_and_ground_state": ["The learned potential PET-MAD, first guess at the structure, which DFT may not use (9 atoms): 14 s on 4 vCPUs (Intel Xeon).", "r²SCAN single point, 7 runs (9 atoms): from 10 s (250 k-points, light settings) to 24 s (686 k-points) on 4 vCPUs (AMD EPYC), summing to 2.0 min.", "r²SCAN single point, 5 runs (spin-polarised, light settings): from 11 s (18 atoms, 5×5×5 k-mesh) to 41 s (18 atoms, 180 k-points) on 16 vCPUs (AMD EPYC), summing to 2.3 min.", "r²SCAN relaxation, 2 runs (9 atoms, 5 steps): 7 s (275 k-points) and 15 s (686 k-points) on 16 vCPUs (AMD EPYC).", "r²SCAN single point with band energies (9 atoms, 432 k-points, bands at 176 k-points): 12 s on 16 vCPUs (AMD EPYC).", "r²SCAN single point with density of states (9 atoms, 144 k-points, 1,152-point k-mesh for the density of states): 28 s on 4 vCPUs (AMD EPYC).", "r²SCAN+SOC single point with density of states (9 atoms, 144 k-points, 1,152-point k-mesh for the density of states): 19 s on 16 vCPUs (AMD EPYC).", "Together these used 62 vCPU-minutes."]}}